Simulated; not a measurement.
{"formula": "KPbAsCl6", "space_group": "P312", "property": "effective masses", "method": {"name": "r²SCAN+rVV10 without spin–orbit coupling or phonons, as the bare bands' conductivity masses, averaged over each edge's carriers at 300 K", "program": "The DFT code and BoltzTraP2 26.3.1"}, "notes": ["A carrier's mass is the harmonic mean over directions.", "The distance to the next band is the least at one k-point, among the states within 0.1 eV of the edge.", "A density-of-states mass gives the effective density of states at 300 K, and can lie under the conductivity mass where a band isn't parabolic.", "Spin–orbit coupling on its heavy atoms can change the masses markedly.", "The remaining notes are on the crystal's structure and ground state.", "Without spin–orbit coupling, the gap in r²SCAN+rVV10 of a halide of Tl or Pb is typically about 10% too narrow.", "With spin–orbit coupling a gap in r²SCAN+rVV10 is usually too narrow, so it needn't be nearer the real one than the gap without."], "caution": "Some of these results are doubtful; see the notes after them.", "structure": {"cell": {"a": 7.035, "c": 6.404}, "sites": [["K", "1a", 0, 0, 0], ["Pb", "1d", "1/3", "2/3", 0.5], ["As", "1f", "2/3", "1/3", 0.5], ["Cl", "6l", 0.3843, 0.0405, 0.7318]], "relaxed_in": "r²SCAN+rVV10", "starting_structure": "a calculated one from the Alexandria database"}, "values": {"electron_mass_mₑ": 0.92, "electron_masses_by_direction_mₑ": {"in the ab plane": 0.79, "along c": 1.3}, "electron_density_of_states_mass_mₑ": 0.85, "effective_density_of_conduction_states_at_300_K_per_cm3": 2e+19, "conduction_bottom_at": "A", "distance_to_the_next_conduction_band_eV": 0.44, "hole_mass_mₑ": 3.1, "hole_masses_by_direction_mₑ": {"in the ab plane": 3.8, "along c": 2.3}, "hole_density_of_states_mass_mₑ": 2.7, "effective_density_of_valence_states_at_300_K_per_cm3": 1.1e+20, "valence_top_at": "A", "distance_to_the_next_valence_band_eV": 0.23}, "ground_state": {"method": "r²SCAN+rVV10", "program": "dft", "energy_above_hull_meV_per_atom": 86, "magnetic_order": "none"}, "notes_on_the_results": {"on_the_method": {"known_error": "We have no test on bands as narrow as its holes', whose masses depend strongly on the functional, and whose real carriers often hop as small polarons."}}, "run_times": {"this_property": ["r²SCAN+rVV10 single point with band energies, 2 runs (9 atoms, 4×4×4 k-mesh): 16 s (bands at 37 k-points) and 16 s (bands at 26 k-points) on 4 vCPUs (Intel Xeon).", "r²SCAN+rVV10 single point with band energies, 3 runs (9 atoms, 4×4×4 k-mesh): from 5 s (bands at 124 k-points) to 25 s (bands at 320 k-points) on 16 vCPUs, summing to 43 s.", "BoltzTraP2, band interpolation and Boltzmann transport (9 atoms, 3 bands, 163 irreducible k-points): 4 s on 4 vCPUs (Intel Xeon).", "Together these used 14 vCPU-minutes."]}}